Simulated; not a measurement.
{"formula": "ScMg3Zn4", "space_group": "I4/mmm", "property": "plasma frequency and Fermi velocity", "method": {"name": "r²SCAN", "program": "The DFT code and BoltzTraP2 26.3.1", "known_error": "In our tests on 28 metals, its plasma frequencies missed the measured ones by 13% in the median and were mostly too high, most of all in the magnets Fe and FeSn, at 1.7 and 2.6 times the measured."}, "notes": ["BoltzTraP2 interpolated the bands from 153 irreducible k-points. The sums over the Fermi surface are at 300 K, without spin–orbit coupling. The plasma frequency is Drude's, unscreened. All electrons are taken to have one mean free path λ, which isn't calculated. Correlations that make electrons heavier are left out."], "structure": {"cell": {"a": 4.626, "c": 13.106}, "sites": [["Sc", "2a", 0, 0, 0], ["Mg", "2b", 0, 0, 0.5], ["Mg", "4e", 0, 0, 0.2484], ["Zn", "8g", 0, 0.5, 0.1245]], "relaxed_in": "r²SCAN", "starting_structure": "a calculated one from the Alexandria database"}, "values": {"plasma_frequency_eV": 5.86, "rms_fermi_velocity_1e5_m_per_s": 8.04, "resistivity_times_mean_free_path_1e-16_ohm_m2": 12.4, "lowest_plasma_frequency_eV": 5.77, "highest_plasma_frequency_eV": 6.04, "resistivity_times_mean_free_path_along_best_axis_1e-16_ohm_m2": 12.2, "resistivity_times_mean_free_path_along_worst_axis_1e-16_ohm_m2": 12.8}, "ground_state": {"method": "r²SCAN", "program": "dft", "energy_above_hull_meV_per_atom": 49, "magnetic_order": "none"}, "notes_on_the_results": {"notes": ["The plasma frequency is 5.77 eV in the ab plane and 6.04 along c, with a root mean square of 5.86. On their own k-mesh, these sums have 0.36 states per eV and atom at the Fermi level.", "The resistivity times λ is 12.2 × 10⁻¹⁶ Ω m² in the ab plane and 12.8 along c, with a harmonic mean of 12.4."]}, "run_times": {"this_property": ["r²SCAN single point with band energies, 2 runs (8 atoms, 288 k-points): 11 s (bands at 60 k-points) and 13 s (bands at 153 k-points) on 4 vCPUs (AMD EPYC).", "r²SCAN single point with band energies (8 atoms, 288 k-points, bands at 320 k-points): 7 s on 16 vCPUs (AMD EPYC).", "BoltzTraP2, band interpolation and Boltzmann transport, 2 runs (8 atoms): 10 s (5 bands, 60 irreducible k-points) and 11 s (6 bands, 153 irreducible k-points) on 4 vCPUs (Intel Xeon).", "Together these used 4.9 vCPU-minutes."]}}